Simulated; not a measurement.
{"formula": "SrCe3S6", "space_group": "P2_1/m", "property": "Bader charges", "method": {"name": "r²SCAN+rVV10, with Bader's analysis of the density", "program": "our DFT code", "known_error": "In our tests on over 100 crystals, our DFT code's and VASP's mean charges of an element differed by 0.01 e in the median, and by about 0.3 e at most, in perchlorates, where our DFT code's match a calculation with all the electrons."}, "notes": ["Sites are numbered by element in the order of the structure's list, and are given only where an element's atoms differ by 0.05 e or more.", "A Bader charge is not an oxidation state: in a salt it's usually smaller, and in an alloy it also counts how the atoms share the space.", "Our own script averages the atoms' charges, and gives any maximum of the density on a bond between two like atoms of a non-metal or metalloid to those atoms.", "Electrons between the atoms, as in an electride, count as an atom's unless the density has a maximum there.", "The remaining notes are on the crystal's structure and ground state.", "r²SCAN leaves the 4f electron of trivalent Ce at the Fermi level, which can make an insulator a metal. A partly filled 4f shell has several states in r²SCAN, and a calculation can end in one that is up to 0.1 eV per atom above the lowest.", "r²SCAN+rVV10 can give a metal moments that are too large, or that the real one lacks, and can choose the wrong order."], "caution": "The crystal's structure or ground state is in some doubt; see the notes after the results.", "structure": {"cell": {"a": 11.182, "b": 4.17, "c": 11.599, "beta": 107.35}, "sites": [["Sr", "2e", 0.0806, 0.25, 0.1888], ["Ce", "2e", 0.163, 0.25, 0.5756], ["Ce", "2e", 0.481, 0.25, 0.3245], ["Ce", "2e", 0.6926, 0.25, 0.0172], ["S", "2e", 0.1207, 0.25, 0.9381], ["S", "2e", 0.3874, 0.25, 0.5271], ["S", "2e", 0.4605, 0.25, 0.0845], ["S", "2e", 0.7033, 0.25, 0.7729], ["S", "2e", 0.7373, 0.25, 0.2742], ["S", "2e", 0.9222, 0.25, 0.5993]], "relaxed_in": "r²SCAN+rVV10", "starting_structure": "a calculated one from the Alexandria database"}, "values": {"mean_charges_e": {"Sr": 1.57, "Ce": 1.94, "S": -1.23}, "charges_of_unlike_sites_e": {"S1": -1.35, "S2": -1.18, "S3": -1.1, "S4": -1.27, "S5": -1.2, "S6": -1.28}, "mean_basin_volumes_Å3": {"Sr": 19.8, "Ce": 19.4, "S": 30.0}}, "ground_state": {"method": "r²SCAN+rVV10", "program": "our DFT code", "energy_above_hull_meV_per_atom": 41, "magnetic_order": "ferromagnetic", "kind_of_order_is_decided_in_this_method": false}, "notes_on_the_results": {"notes": ["The remaining notes are on the crystal's structure and ground state.", "The magnetic order is undecided, since the lowest states are too close to rank with confidence."]}, "run_times": {"this_property": ["Our DFT code, r²SCAN+rVV10 single point with Bader charges (20 atoms, 192 k-points, spin-polarised): 10 min on 16 vCPUs (Intel Xeon)."]}}